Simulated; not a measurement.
{"formula": "Ti2Cr4Si3C3", "space_group": "C2/c", "property": "orbital make-up of the electronic states", "method": {"name": "r²SCAN, with Löwdin's projections of the states", "program": "our DFT code", "known_error": "In our tests on 61 crystals, our DFT code and VASP agreed within 0.05 eV on a centre and 1 point on a share nine times in ten, but another choice of orbitals often changes a share by 10 to 60% of itself, and typically moves a centre by 0.1 eV, or by 0.3 for an early metal's d and 0.7 for a metal's p."}, "notes": ["Our DFT code projects the states on free atoms' orbitals, made orthogonal by Löwdin's method, and our own script averages over energy, so counts and shares are approximate.", "A shell's centre is the mean energy of the middle 80% of its filled states, over all its element's atoms, and its marks are the means around their 10% and 90% points. Its count includes its share of the bonds, so a formally empty shell has one too.", "Energies are from the Fermi level, and states are counted down to −17 eV. A shell may have gaps between its marks, so its centre is a mean and needn't be a level. Weight in a distant band can pull a mark far out, and the centre too.", "Densities of states are of both spins, and are converged to about 5%, except beside narrow peaks and in dips. Those at the Fermi level are averaged over about 0.1 eV, so beside a steep edge they take in its tail.", "The rest of the states lies in shells that aren't named, such as most elements' outer s, or in no orbital, as between the atoms. Most metals' empty p shells aren't projected on, so their neighbours' counts and shares take in part of that weight.", "The remaining notes are on the crystal's structure and ground state.", "r²SCAN puts the magnetic metals Cr, Fe and Co too low in energy beside many of their compounds, so one that has been made can seem unstable, most of all where that element is among its competing phases.", "r²SCAN can give a metal moments that are too large, or that the real one lacks, and can choose the wrong order."], "structure": {"cell": {"a": 8.731, "b": 5.042, "c": 12.539, "beta": 103.56}, "sites": [["Ti", "8f", 0.0462, 0.0822, 0.8925], ["Cr", "8f", 0.1114, 0.413, 0.0843], ["Cr", "8f", 0.2236, 0.4176, 0.4156], ["Si", "4e", 0, 0.4918, 0.25], ["Si", "8f", 0.2108, 0.1259, 0.2496], ["C", "4c", 0.25, 0.25, 0], ["C", "8f", 0.0832, 0.2495, 0.5]], "relaxed_in": "r²SCAN", "starting_structure": "a calculated one from the Open Quantum Materials Database"}, "values": {"filled_shells": {"Ti 3d": {"electrons_per_atom": 2.9, "centre_eV": -2.95, "lower_mark_eV": -7.6, "upper_mark_eV": -0.6}, "Cr 3d": {"electrons_per_atom": 5.2, "centre_eV": -2.87, "lower_mark_eV": -6.9, "upper_mark_eV": -0.5}, "Si 3p": {"electrons_per_atom": 2.9, "centre_eV": null, "lower_mark_eV": null, "upper_mark_eV": -1.7}, "C 2p": {"electrons_per_atom": 3.2, "centre_eV": -4.69, "lower_mark_eV": -6.3, "upper_mark_eV": -2.7}}, "states_at_the_fermi_level_per_eV_per_atom": 0.46, "mean_states_per_eV_per_atom_in_ranges_from_the_fermi_level": {"−1.5 to 0 eV": 0.55, "−0.3 to 0 eV": 0.35, "0 to 0.3 eV": 0.54, "0 to 1.5 eV": 0.64}, "shares_at_the_fermi_level_percent": {"Cr 3d": 62, "Ti 3d": 23, "Si 3p": 8, "C 2p": 3, "the rest": 4}, "states_at_the_fermi_level_per_eV_per_atom_of_its_element": {"Ti 3d": 0.64, "Cr 3d": 0.86, "Si 3p": 0.14, "C 2p": 0.059}}, "ground_state": {"method": "r²SCAN", "program": "our DFT code", "energy_above_hull_meV_per_atom": 86, "magnetic_order": "antiferromagnetic"}, "notes_on_the_results": {"notes": ["Part of Si 3p lies far down, among the s bands, which pull its lower mark down to −9.4 eV, and can pull its centre too, which comes out at −4.52 eV, so neither is given as a value.", "Within 1.5 eV of the Fermi level the density of states, per eV and atom and averaged over about 0.1 eV, is highest (0.96) at the upper end of that range. Within 1.5 eV of the Fermi level it is lowest (0.33) at −0.20 eV."]}, "run_times": {"this_property": ["Our DFT code, r²SCAN single point with density of states (24 atoms, 9×9×9 k-mesh, 16×16×16 k-mesh for the density of states, spin-polarised): 18 min on 16 vCPUs (AMD EPYC)."]}}